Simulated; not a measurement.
{"formula": "BaAlF6", "space_group": "R-3m", "property": "orbital make-up of the electronic states", "method": {"name": "r²SCAN, with Löwdin's projections of the states", "program": "our DFT code", "known_error": "In our tests on 61 crystals, our DFT code and VASP agreed within 0.05 eV on a centre and 1 point on a share nine times in ten, but another choice of orbitals often changes a share by 10 to 60% of itself, and typically moves a centre by 0.1 eV, or by 0.3 for an early metal's d and 0.7 for a metal's p."}, "notes": ["Our DFT code projects the states on free atoms' orbitals, made orthogonal by Löwdin's method, and our own script averages over energy, so counts and shares are approximate.", "A shell's centre is the mean energy of the middle 80% of its filled states, over all its element's atoms, and its marks are the means around their 10% and 90% points. Its count includes its share of the bonds, so a formally empty shell has one too.", "What a shell has below the lowest energy that is counted, as in the 2s bands of N, O and F, is left out, so its count can be short.", "Energies are from the Fermi level, and states are counted down to −12 eV, or −17 for Ba 5p. A shell may have gaps between its marks, so its centre is a mean and needn't be a level. Weight in a distant band can pull a mark far out, and the centre too.", "Densities of states are of both spins, and are converged to about 5%, except beside narrow peaks and in dips. Those at the Fermi level are averaged over about 0.1 eV, so beside a steep edge they take in its tail.", "The rest of the states lies in shells that aren't named, such as most elements' outer s, or in no orbital, as between the atoms. Most metals' empty p shells aren't projected on, so their neighbours' counts and shares take in part of that weight.", "The empty d shell of Ba is projected on for the shares, and not for the counts.", "The d shell of Ba is wide enough to take in part of the neighbours' states, so its weight at the Fermi level can be too high.", "These states are calculated without spin–orbit coupling, which would split Ba 5p.", "The remaining notes are on the crystal's structure and ground state.", "Without a U, r²SCAN can turn an insulating oxide or halide with moments into a metal.", "r²SCAN can give a metal moments that are too large, or that the real one lacks, and can choose the wrong order."], "caution": "The crystal's structure or ground state is in some doubt; see the notes after the results.", "values": {"filled_shells": {"Ba 5p": {"electrons_per_atom": 5.9, "centre_eV": -8.1, "lower_mark_eV": -8.2, "upper_mark_eV": -6.7}, "Al 3p": {"electrons_per_atom": 0.5, "centre_eV": -2.86, "lower_mark_eV": -4.0, "upper_mark_eV": -1.9}, "F 2p": {"electrons_per_atom": 5.6, "centre_eV": -1.6, "lower_mark_eV": -3.3, "upper_mark_eV": -0.4}}, "states_at_the_fermi_level_per_eV_per_atom": 0.45, "mean_states_per_eV_per_atom_in_ranges_from_the_fermi_level": {"−1.5 to 0 eV": 1.45, "−0.3 to 0 eV": 0.97, "0 to 0.3 eV": 0.29, "0 to 1.5 eV": 0.087}, "shares_at_the_fermi_level_percent": {"F 2p": 99, "the rest": 1}, "states_at_the_fermi_level_per_eV_per_atom_of_its_element": {"Ba 5d": 0.012, "Al 3p": 0.004, "F 2p": 0.6}}, "structure": {"cell": {"a": 7.244, "c": 7.151}, "sites": [["Ba", "3a", 0, 0, 0], ["Al", "3b", 0, 0, 0.5], ["F", "18h", 0.1144, 0.8856, 0.6513]], "relaxed_in": "r²SCAN", "starting_structure": "a calculated one from the Alexandria database"}, "ground_state": {"method": "r²SCAN", "program": "our DFT code", "energy_above_hull_meV_per_atom": 81, "magnetic_order": "ferromagnetic", "kind_of_order_is_decided_in_this_method": false}, "notes_on_the_results": {"notes": ["Within 1.5 eV of the Fermi level the density of states, per eV and atom and averaged over about 0.1 eV, is highest (2.16) at −1.00 eV. It stays above half of that from −1.78 to −0.43 eV, which reaches beyond those 1.5 eV. Within 1.5 eV of the Fermi level it is lowest (0.000) at the upper end of that range.", "The remaining notes are on the crystal's structure and ground state.", "The magnetic order is undecided, since the lowest states are too close to rank with confidence."]}, "run_times": {"this_property": ["Our DFT code, r²SCAN single point with density of states, 2 runs (8 atoms, 8×8×8 k-mesh, 14×14×14 k-mesh for the density of states, spin-polarised): 18 to 20 s each on 16 vCPUs (AMD EPYC).", "Of these, the runs added for the analysis of the shells (methods run: r²SCAN) used 4.8 vCPU-minutes.", "Of these, the runs added for the analysis of the Fermi level (methods run: r²SCAN) used 5.3 vCPU-minutes.", "A calculation may also rest on runs that weren't added for it."]}}